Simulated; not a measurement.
{"formula": "CaPb2O2Cl2", "space_group": "C2/m", "property": "spin–orbit splittings at the band edges", "method": {"name": "r²SCAN with spin–orbit coupling", "program": "dft", "known_error": "In our tests on 11 semiconductors with no atom heavier than tellurium, r²SCAN's split-off energies were typically 5% under the measured ones (in Carrier and Wei, arXiv:cond-mat/0403409), while its gaps are usually too narrow, and its spin splittings have had only one test against measurement (Sakano et al., arXiv:1205.3005)."}, "notes": ["The bands, and so the gap, were made self-consistent with spin–orbit coupling, with no atom moved.", "The crystal has an inversion, which with time reversal keeps every level twofold, so no band's spins are split.", "Coordinates of k are in the reciprocal axes of the conventional cell.", "The remaining notes are on the crystal's structure and ground state.", "The gap in r²SCAN+rVV10 is typically 20 to 30% too narrow, by our tests.", "With spin–orbit coupling a gap in r²SCAN+rVV10 is usually too narrow, so it needn't be nearer the real one than the gap without."], "values": {"r²SCAN_gap_without_the_coupling_eV": 2.88, "r²SCAN_gap_with_the_coupling_eV": 2.75, "valence_top_at": "Γ", "conduction_bottom_at": "near k = (1, 0, −0.27)", "valence_spin_splitting_meV": 0, "valence_spin_splitting_coefficient_α_eV_Å": 0, "conduction_spin_splitting_meV": 0, "conduction_spin_splitting_coefficient_α_eV_Å": 0}, "structure": {"cell": {"a": 12.802, "b": 3.812, "c": 7.832, "beta": 125.4}, "sites": [["Ca", "2a", 0, 0, 0], ["Pb", "4i", 0.1802, 0, 0.7628], ["O", "4i", 0.1976, 0, 0.0699], ["Cl", "4i", 0.4279, 0, 0.7006]], "relaxed_in": "r²SCAN+rVV10", "starting_structure": "a calculated one, made by putting other elements into a structure from the Materials Project or the Crystallography Open Database and relaxing it with the learned potential PET-OMat"}, "ground_state": {"method": "r²SCAN+rVV10", "program": "dft", "energy_above_hull_meV_per_atom": 0, "magnetic_order": "none"}, "notes_on_the_results": {"notes": ["Without the coupling, neither edge is a threefold level that lies clear of the other bands, so no split-off energy is given."]}, "run_times": {"this_property": ["r²SCAN single point, 2 runs (7 atoms): 7 s (60 k-points) and 16 s (240 k-points) on 4 vCPUs (Intel Xeon).", "r²SCAN single point with band energies, 3 runs (7 atoms, 60 k-points): from 11 s (bands at 35 k-points) to 23 s (bands at 113 k-points) on 4 vCPUs (Intel Xeon), summing to 46 s.", "r²SCAN+SOC single point with band energies (7 atoms, 60 k-points, with a search for the band edges over many further k-points): 5 s on 16 vCPUs (AMD EPYC).", "Together these used 5.9 vCPU-minutes."]}}